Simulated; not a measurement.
{"formula": "Rb3U3VS8", "space_group": "R-3m", "property": "orbital make-up of the electronic states", "method": {"name": "r²SCAN+rVV10, with Löwdin's projections of the states", "program": "our DFT code", "known_error": "In our tests on 61 crystals, our DFT code and VASP agreed within 0.05 eV on a centre and 1 point on a share nine times in ten, but another choice of orbitals often changes a share by 10 to 60% of itself, and typically moves a centre by 0.1 eV, or by 0.3 for an early metal's d and 0.7 for a metal's p."}, "notes": ["Our DFT code projects the states on free atoms' orbitals, made orthogonal by Löwdin's method, and our own script averages over energy, so counts and shares are approximate.", "A shell's centre is the mean energy of the middle 80% of its filled states, over all its element's atoms, and its marks are the means around their 10% and 90% points. Its count includes its share of the bonds, so a formally empty shell has one too.", "Energies are from the Fermi level, and states are counted down to −12 eV, or −17 for Rb 4p, U 6d, V 3d and S 3p. A shell may have gaps between its marks, so its centre is a mean and needn't be a level. Weight in a distant band can pull a mark far out, and the centre too.", "In reality the 5f states of U are much changed by spin–orbit coupling and by correlation, which are left out, so their figures are only a rough guide.", "Densities of states are of both spins, and are converged to about 5%, except beside narrow peaks and in dips. Those at the Fermi level are averaged over about 0.1 eV, so beside a steep edge they take in its tail.", "The empty d shell of Rb isn't projected on, though those of Ca, Sr and Ba are. So the other atoms' figures take in part of that weight, and can read up to about a fifth higher than they would beside one of those three.", "The rest of the states lies in shells that aren't named, such as most elements' outer s, or in no orbital, as between the atoms. Most metals' empty p shells aren't projected on, so their neighbours' counts and shares take in part of that weight.", "The d shell of U is wide enough to take in part of the neighbours' states, so its weight in the filled states and at the Fermi level can be too high.", "These states are calculated without spin–orbit coupling, which would split Rb 4p.", "The remaining notes are on the crystal's structure and ground state.", "A partly filled 5f shell has several states in r²SCAN, and a calculation can end in one that is up to 0.1 eV per atom above the lowest, with another gap and another ranking of the magnetic orders.", "The ground state's moments on uranium are the spins alone, without the orbital moments that spin–orbit coupling brings. The real moments on uranium, and their order, may be quite different, or they may vanish.", "r²SCAN puts the filled 5f levels of uranium too high and the empty ones too low, which can close a gap, and then makes its magnetic order unreliable.", "Without a U, r²SCAN+rVV10 can turn an insulating sulfide or selenide with moments into a metal, as r²SCAN did GaV₄S₈ in our tests, though most such metals had no gap in HSE06 either.", "r²SCAN+rVV10 can give a metal moments that are too large, or that the real one lacks, and can choose the wrong order."], "caution": "The crystal's structure or ground state is in some doubt; see the notes after the results.", "values": {"filled_shells": {"Rb 4p": {"electrons_per_atom": 6.0, "centre_eV": -12.13, "lower_mark_eV": -12.8, "upper_mark_eV": -11.9}, "U 6d": {"electrons_per_atom": 2.3, "centre_eV": null, "lower_mark_eV": null, "upper_mark_eV": -2.4}, "U 5f": {"electrons_per_atom": 3.0, "centre_eV": -0.93, "lower_mark_eV": -3.1, "upper_mark_eV": -0.3}, "V 3d": {"electrons_per_atom": 3.7, "centre_eV": -1.48, "lower_mark_eV": -3.9, "upper_mark_eV": -0.5}, "S 3p": {"electrons_per_atom": 4.7, "centre_eV": -3.49, "lower_mark_eV": -4.7, "upper_mark_eV": -2.5}}, "states_at_the_fermi_level_per_eV_per_atom": 0.24, "mean_states_per_eV_per_atom_in_ranges_from_the_fermi_level": {"−1.5 to 0 eV": 0.44, "−0.3 to 0 eV": 0.29, "0 to 0.3 eV": 0.21, "0 to 1.5 eV": 0.67}, "shares_at_the_fermi_level_percent": {"U 5f": 67, "U 6d": 15, "S 3p": 10, "V 3d": 5, "the rest": 3}, "states_at_the_fermi_level_per_eV_per_atom_of_its_element": {"U 6d": 0.18, "U 5f": 0.8, "V 3d": 0.16, "S 3p": 0.045}}, "structure": {"cell": {"a": 7.929, "c": 23.213}, "sites": [["Rb", "9d", 0.5, 0, 0.5], ["U", "9e", 0.5, 0, 0], ["V", "3a", 0, 0, 0], ["S", "6c", 0, 0, 0.2679], ["S", "18h", 0.1597, 0.8403, 0.0611]], "relaxed_in": "r²SCAN+rVV10", "starting_structure": "a calculated one from the Alexandria database"}, "ground_state": {"method": "r²SCAN+rVV10", "program": "our DFT code", "energy_above_hull_meV_per_atom": 24, "magnetic_order": "ferromagnetic", "kind_of_order_is_decided_in_this_method": false}, "notes_on_the_results": {"notes": ["Part of U 6d lies far down, among the s bands, which pull its lower mark down to −13.3 eV, and can pull its centre too, which comes out at −5.35 eV, so neither is given as a value.", "Within 1.5 eV of the Fermi level the density of states, per eV and atom and averaged over about 0.1 eV, is highest (1.70) at the upper end of that range. Unaveraged, it is under 0.002, as in a gap or a very light band, from about −2.17 to −0.92 eV.", "The remaining notes are on the crystal's structure and ground state.", "The magnetic order is undecided, since the lowest states are too close to rank with confidence."]}, "run_times": {"this_property": ["Our DFT code, r²SCAN+rVV10 single point with density of states (15 atoms, 6×6×6 k-mesh, 10×10×10 k-mesh for the density of states, spin-polarised): 2.1 min on 16 vCPUs (Intel Xeon)."]}}